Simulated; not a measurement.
{"formula": "ZrGeO4", "space_group": "I4_1/amd", "property": "relaxed structure and formation energy", "method": {"name": "r²SCAN", "program": "dft", "known_error": "On oxides and halides in our tests, it missed measured formation enthalpies by 0.07 eV per atom and volumes by 1% on average. Its competing phases and elements may have used any of our builds. Put on one zero, their energies agreed within 0.13 meV per atom in nine of ten, but about one magnetic run in fifty ended in another state."}, "notes": ["A learned potential took the relaxation's first steps, and DFT finished it. No distortion of lower symmetry was looked for, except any that an order of spins or orbitals brings, so the crystal may be unstable against one.", "The hull is built from a list of measured and predicted phases of these elements, in the same method. Most of those were relaxed by a learned potential and then loosely by DFT, which in a few left the potential's cell as it was.", "In our tests the cohesive energies of 22 transition metals missed by 0.4 eV per atom on average, and a compound carries its elements' errors in proportion.", "The formation energy is relative to ω-Zr (lower in r²SCAN than its usual form), diamond Ge and O₂ molecules.", "The gap in r²SCAN is typically 20 to 30% too narrow, by our tests."], "structure": {"origin_choice": 2, "cell": {"a": 6.712, "c": 6.276}, "sites": [["Zr", "4a", 0, 0.75, 0.125], ["Ge", "4b", 0, 0.25, 0.375], ["O", "16h", 0, 0.0626, 0.1828]], "relaxed_in": "r²SCAN", "before_relaxation": {"source": "a calculated one from the Open Quantum Materials Database", "space_group": "I4_1/amd", "origin_choice": 2, "cell": {"a": 6.721, "c": 6.291}, "sites": [["Zr", "4a", 0, 0.75, 0.125], ["Ge", "4b", 0, 0.25, 0.375], ["O", "16h", 0, 0.0626, 0.182]]}}, "values": {"formation_energy_eV_per_atom": -2.78, "energy_above_hull_meV_per_atom": 20, "cohesive_energy_eV_per_atom": 6.27, "band_gap_eV": 5.12, "gap_is_direct": true, "least_direct_gap_eV": 5.12, "density_g_per_cm3": 5.35, "volume_Å3_per_atom": 11.78, "magnetic_order": "none", "dimensions_of_bonding": 3, "is_polar": false, "nearest_neighbours_Å": {"Ge–O": 1.74, "Zr–O": 2.13}, "neighbours": {"Zr": "8 O (4 at 2.13 and 4 at 2.31 Å)", "Ge": "4 O at 1.74 Å [GeO₄ tetrahedron, angles 92 to 119°]", "O": "1 Ge at 1.74 Å and 2 Zr at 2.13 and 2.31 Å"}, "shortest_distances_of_other_pairs_Å": {"Zr–Ge": 3.14, "Zr–Zr": 3.7, "Ge–Ge": 3.7}, "lowest_mixture_of_other_formulas": [{"formula": "Zr3GeO8", "space_group": "I-42m", "share_of_atoms": 0.667, "formation_energy_eV_per_atom": -3.269, "structure_is_from": "the Materials Project"}, {"formula": "GeO2", "space_group": "P4_2/mnm", "share_of_atoms": 0.333, "formation_energy_eV_per_atom": -1.818, "structure_is_from": "the Materials Project"}], "energy_above_that_mixture_meV_per_atom": 5}, "measured": ["Measured on ZrGeO4 (I41/a): volume 10.41 Å³/atom (diffraction)."], "notes_on_the_results": {"notes": ["Through its 8 O, Zr shares edges with 4 Zr and 2 Ge, and corners with 4 Ge. Through its 4 O, Ge shares edges with 2 Zr, and corners with 4 Zr.", "The crystal lies 20 meV per atom above another structure of this formula, a measured one (COD 1542115) in space group I4_1/a. That structure has a formation energy of −2.801 eV per atom and 10.5 Å³ per atom, and is listed with 12 atoms in its primitive cell. On its own mesh of k-points, that structure's gap is 4.6 eV in r²SCAN.", "The relaxed crystal is itself among the listed phases, one built by analogy with a form of ZrSiO₄.", "No moments survive from a start with parallel spins.", "The band gap is direct, at Γ."]}, "run_times": {"relaxation_and_ground_state": ["The learned potential PET-MAD, first guess at the structure, which DFT may not use (12 atoms): 11 s on 4 vCPUs (Intel Xeon).", "r²SCAN single point, 2 runs (12 atoms): 8 s (256 k-points) and 10 s (4×4×4 k-mesh, spin-polarised) on 4 vCPUs (AMD EPYC).", "r²SCAN relaxation (12 atoms, 4×4×4 k-mesh, 5 steps): 9 s on 4 vCPUs (AMD EPYC).", "r²SCAN single point with band energies, 2 runs (12 atoms, 4×4×4 k-mesh): 6 s (bands at 3 k-points) and 8 s (bands at 50 k-points) on 4 vCPUs (AMD EPYC).", "Together these used 3.5 vCPU-minutes."]}}